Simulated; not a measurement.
{"property": "formation energy and charge levels of a defect in a 2D semiconductor or insulator", "host": "monolayer HfSe₂ (1T)", "formula": "HfSe2", "defect": "Cr on a site of Hf", "symbol": "Cr_Hf", "series": ["Atoms on a site of Hf, in monolayer HfSe₂, with what is put in changing", "Monolayers with Cr on the site of a cation, with the host changing"], "method": "Plane-wave PAW DFT in our DFT code, on a free-standing monolayer that repeats only in its plane, with no symmetry and no vibrations. r²SCAN+rVV10 made 87 rough relaxations in a cell of 36 sites at one k-point, from different sites, remade bonds, random moves and net spins, and from the lowest neutral shapes among 120 relaxations in the learned potential PET-MAD and in another. r²SCAN+rVV10 relaxed the lowest few at each charge in the main cell of 108 sites at Γ, and HSE06, which has no dispersion here, relaxed the lowest few of those, and each charge's shape at the next. r²SCAN+rVV10 also tried HSE06's lowest. rev-vdW-DF2 relaxed only r²SCAN+rVV10's lowest, or failing that HSE06's. Each of these three functionals has its own lattice, which is held. Forces were brought under 0.025 eV/Å. The charges from −2 to +2 were tried. The screened hybrid is a single point on HSE06's structure. It is r²SCAN with a share of exact exchange that follows the sheet's calculated screening, from 8% at short range to 100% at long range. Spin–orbit coupling is only in the values that name it, which are single points with any moment along the normal. Each listed charge's lowest state in the main cell was tested by our DFT code's search for lower electronic states. A charged cell is corrected to a lone defect by our own form of the dielectric-slab correction (after Komsa and others, Phys. Rev. X 4, 031044), with r²SCAN+rVV10's static polarisabilities and the far atoms' potentials.", "lab_check_and_known_error": "This kind missed its lab check for levels, sites and ionisation energies, and passed it for the type of doping. The levels were measured by tunnelling in Mo and W dichalcogenides on substrates, while these sheets are free, and are themselves uncertain by 0.1 to 0.35 eV. With spin–orbit shifts added, HSE06's one-electron levels missed 21 measured depths by 0.30 eV on average (14% of the gap, against a mark of 10%), mostly by being shallower, and ordered 87% of clearly different pairs rightly. Its charge transition levels missed 12 by 0.29 eV (15%), the screened hybrid's by 0.27 (14%), and both ordered only 55% rightly. HSE06 had the measured type of doping in 24 of 26 cases, and the site, shape or spin in 10 of 14, some of them measured on thicker crystals, and two hosts' ionisation energies missed by 3% on average. Before doubtful measurements were set aside those were 25 of 29, 10 of 15 and, for three hosts, 6%. No formation energy was checked against a measurement. In r²SCAN+rVV10, and mostly in Mo and W dichalcogenides, a cell about twice as large moved formation energies and levels by 0.02 eV on average (under 1% of the mean energy or gap), though a shallow carrier's can move by 0.2. In that functional VASP repeated 49 formation energies to 0.02 eV on average (0.7% of their mean size), and 99 levels to under 0.01 eV (0.3% of the gap). In 59 cases from across this kind, a search with three times the starts found an HSE06 state that was over 0.1 eV lower (4% of a typical gap) at 10 of 195 charges, by up to 0.85 eV, though at none in a Mo or W dichalcogenide.", "definitions": "A defect counts as named while its guests stay near their sites and no other atom leaves its own by most of a bond. Other defects of the same atoms, such as swaps, weren't searched in full. Charge transition levels are thermodynamic, between the lowest shapes and spins found at each charge, and include the weakly screened energy of charging a sheet in vacuum. Of the band gaps, only the screened hybrid's and G₀W₀'s have that energy too, so a level just beyond another method's edge (a negative depth) can be inside a free sheet's gap. The screened hybrid's depths can be a few tenths of an eV too large, as its gap is mostly wider than G₀W₀'s and lacks spin–orbit coupling. A substrate or a dielectric would narrow the gap, and make donors and acceptors shallower. A carrier spreads over the cell if its mean weight on the outer half of the atoms is over 60% of that on all. A charge that is only such a carrier isn't counted, and a method that doesn't hold a charge has no value for its levels. A defect that is positive at mid-gap acts as a donor, and one that is negative as an acceptor, while a neutral one may still be a deep trap. There two charges are given where a level lies within 0.1 eV, and a neutral defect's spread carrier counts as given up. The screening length is 2π times the in-plane polarisability. One-electron levels are Kohn–Sham eigenvalues above that method's valence band, aligned by the far atoms with no charge correction. They're among the ten bands on either side of the last filled one, less those that spread over the cell. Without spin or spin–orbit coupling each holds two electrons. HSE06's solid reservoirs have r²SCAN+rVV10's cells, which are scaled to its own minimum unless they hold layers, chains or molecules. In a limit that is rich in one of the host's elements, the monolayer sets the other's, and no further compound is considered. A method in which the monolayer is unstable against its elements has no such limits. Heights count from the bent sheet, and nearest atoms are in Å from the defect's middle, with z along the normal. Moments are Hirshfeld's. A small v is a vacancy.", "notes": ["The functionals differ over magnetic metals, and HSE06 suits them least, so formation energies from metallic Cr are less sure, though the levels don't rest on that. In HSE06, r²SCAN+rVV10 and rev-vdW-DF2 that metal has 3.2, 2.4 and 0.7 μB, and a cohesion of 2.8, 3.7 and 4.3 eV an atom.", "Cr_Hf(0) has another spin within 0.05 eV in HSE06, so its spin is undecided.", "Cr_Hf(0) has opposed moments in HSE06, which favours them, so it may be a broken-symmetry stand-in for the true spin state. Its largest moment is 3.1 μB there, and 3.0 in r²SCAN+rVV10.", "At the charge +2, r²SCAN+rVV10 didn't hold a further hole at the defect.", "At the charge +1, r²SCAN+rVV10 didn't hold a further hole at the defect.", "At the charge -2, HSE06 didn't hold a further electron at the defect."], "host_values": {"lattice_constants_Å": {"HSE06": [3.771], "r²SCAN+rVV10": [3.755], "rev-vdW-DF2": [3.75]}, "bonds_in_HSE06_Å": {"Hf–Se": [2.68]}, "band_gap_eV": {"HSE06": 1.36, "screened hybrid": 2.06, "r²SCAN+rVV10": 0.95, "rev-vdW-DF2": 0.57, "r²SCAN+rVV10 with spin–orbit coupling": 0.78, "G₀W₀ from r²SCAN, on HSE06's structure": 2.03}, "valence_band_from_the_vacuum_eV": {"HSE06": -6.14, "screened hybrid": -6.49, "r²SCAN+rVV10": -5.9, "rev-vdW-DF2": -5.69, "r²SCAN+rVV10 with spin–orbit coupling": -5.71}, "static_screening_length_in_r²SCAN+rVV10_Å": 133.8, "formation_energy_eV_per_formula_unit": {"HSE06": -4.65, "r²SCAN+rVV10": -4.4, "rev-vdW-DF2": -3.82}}, "formation_energy_when_neutral_eV": {"caution": "Some of these results are doubtful; see the notes after them.", "from bcc Cr and hcp Hf": {"HSE06": 3.0, "r²SCAN+rVV10": 2.85, "rev-vdW-DF2": 2.87}, "on the two limits": "They are lower bounds, since a guest's own compounds with the host's elements may form first, which can raise them by several eV.", "Hf-rich, with Cr from bcc Cr": {"HSE06": 3.0, "r²SCAN+rVV10": 2.85, "rev-vdW-DF2": 2.87}, "Se-rich, with Cr from bcc Cr": {"HSE06": -1.65, "r²SCAN+rVV10": -1.56, "rev-vdW-DF2": -0.95}, "notes_on_the_results": {"caution": ["A carrier spreads over the cell, so this value depends on the cell's size. In r²SCAN+rVV10 it moves by +0.25 eV from Γ to the zone's boundary."]}}, "charge_with_the_Fermi_level_at_mid_gap": {"HSE06": "-1", "screened hybrid": "-1", "r²SCAN+rVV10": "-1", "rev-vdW-DF2": "-1"}, "charges_stable_within_the_gap": {"HSE06": [0, -1], "screened hybrid": [0, -1]}, "charge_transition_levels": [{"transition": "(0/-1)", "caution": "Some of these results are doubtful; see the notes after them.", "from_the_vacuum_eV": {"HSE06": -5.92, "screened hybrid": -5.95, "r²SCAN+rVV10": -5.71, "rev-vdW-DF2": -5.51, "r²SCAN+rVV10 with spin–orbit coupling": -5.54}, "above_the_valence_band_eV": {"HSE06": 0.22, "screened hybrid": 0.54, "r²SCAN+rVV10": 0.18, "rev-vdW-DF2": 0.18, "r²SCAN+rVV10 with spin–orbit coupling": 0.18}, "below_the_conduction_band_eV": {"HSE06": 1.14, "screened hybrid": 1.51, "r²SCAN+rVV10": 0.77, "rev-vdW-DF2": 0.39, "r²SCAN+rVV10 with spin–orbit coupling": 0.6}, "notes_on_the_results": {"caution": ["A carrier spreads over the cell, so this is a shallow, band-like level whose depth is mostly set by the cell's size, above all in the screened hybrid. In r²SCAN+rVV10 it moves by -0.21 eV from Γ to the zone's boundary."]}}], "agreement_of_the_methods": "HSE06, r²SCAN+rVV10 and rev-vdW-DF2 agree on the sign of the formation energy from the elements, and span 0.15 eV, or 5% of the largest. HSE06, screened hybrid, r²SCAN+rVV10 and rev-vdW-DF2 agree on its charge at mid-gap. From the vacuum, the 4 functionals' (0/-1) levels span 0.44 eV, or 32% of HSE06's gap.", "states": [{"charge": 0, "method": "HSE06", "net_spin_μB": 2, "structure": "One Cr lies on a site of Hf, with 6 Se at 2.60 Å and 6 Hf at 3.69 Å.", "largest_moments_μB": ["Cr 3.10"], "Bader_charges_e": ["Cr +1.27"], "holes_spread_over_the_cell": 1, "one_electron_levels_in_the_gap_eV": {"HSE06": [], "r²SCAN+rVV10 with spin–orbit coupling": []}, "nearest_atoms": ["Cr 0.00 0.00 0.00", "Se 0.00 -2.09 -1.53", "Se 0.00 2.10 1.53", "Se -1.81 -1.05 1.53", "Se 1.81 1.05 -1.54", "Se 1.82 -1.05 1.53", "Se -1.82 1.05 -1.53", "Hf -1.84 3.20 0.00", "Hf 1.84 -3.20 -0.01", "Hf 3.69 0.00 -0.01", "Hf 1.84 3.20 -0.01", "Hf -1.85 -3.20 0.00", "Hf -3.69 0.00 0.00"], "next_states_found": [{"higher_by_eV": {"HSE06": 0.01}, "net_spin_μB": 4, "structure": "One Cr lies on a site of Hf, with 6 Se at 2.60 Å and 6 Hf at 3.69 Å."}]}, {"charge": -1, "method": "HSE06", "net_spin_μB": 3, "structure": "One Cr lies on a site of Hf, with 6 Se at 2.60 Å and 6 Hf at 3.69 Å.", "largest_moments_μB": ["Cr 3.10"], "Bader_charges_e": ["Cr +1.28"], "one_electron_levels_in_the_gap_eV": {"HSE06": [], "r²SCAN+rVV10 with spin–orbit coupling": []}, "charge_correction_eV": 0.45, "nearest_atoms": ["Cr 0.00 0.00 0.00", "Se 0.00 2.10 1.53", "Se 1.82 -1.05 1.52", "Se 0.00 -2.10 -1.53", "Se -1.82 1.05 -1.53", "Se 1.82 1.05 -1.54", "Se -1.81 -1.05 1.54", "Hf 1.84 3.20 0.00", "Hf -1.85 -3.19 0.01", "Hf -1.84 3.20 0.00", "Hf 1.84 -3.20 -0.01", "Hf 3.69 0.00 0.00", "Hf -3.69 0.00 0.01"]}], "run_times": ["r²SCAN+rVV10 single point in our DFT code (36 atoms): 17 s on 4 vCPUs (AMD EPYC).", "r²SCAN+rVV10 rough relaxations of the search, up to eight in turn, in our DFT code, 19 runs (36 atoms): 54 to 1,821 s each on 4 vCPUs (AMD EPYC, Intel Xeon).", "relaxations with a learned potential, and not DFT (36 atoms): 8 s on one shared H100.", "relaxations with the learned potential PET-MAD, and not DFT (36 atoms): 55 s on 16 vCPUs (Intel Xeon).", "r²SCAN+rVV10 single point in our DFT code, 4 runs (108 atoms): 53 to 356 s each on 16 vCPUs (AMD EPYC, Intel Xeon).", "r²SCAN+rVV10 relaxation in our DFT code, 9 runs (108 atoms): 234 to 627 s each on 16 vCPUs (AMD EPYC, Intel Xeon, Intel Xeon 6975P-C).", "HSE06 single point in our DFT code (108 atoms): 14 s on one H200.", "HSE06 relaxation in our DFT code, 4 runs (108 atoms): 717 to 1,072 s each on 16 vCPUs (Intel Xeon, Intel Xeon 6975P-C).", "HSE06 relaxation in our DFT code (108 atoms): 32 s on one H100.", "HSE06 search for a lower electronic state in our DFT code, 2 runs (108 atoms): 54 to 112 s each on one H100.", "r²SCAN+rVV10 search for a lower electronic state in our DFT code, 2 runs (108 atoms): 302 to 448 s each on 16 vCPUs (AMD EPYC, Intel Xeon).", "screened hybrid single point in our DFT code (108 atoms): 35 s on one H200.", "screened hybrid single point with a search for a lower electronic state in our DFT code, 2 runs (108 atoms): 124 to 227 s each on one H100.", "rev-vdW-DF2 single point in our DFT code (108 atoms): 38 s on 16 vCPUs (AMD EPYC).", "rev-vdW-DF2 relaxation with a search for a lower electronic state in our DFT code, 2 runs (108 atoms): 261 to 437 s each on 16 vCPUs (AMD EPYC, Intel Xeon).", "r²SCAN+rVV10 spin–orbit single point in our DFT code (108 atoms): 21 s on one H100.", "r²SCAN+rVV10 spin–orbit single point with a search for a lower electronic state in our DFT code, 2 runs (108 atoms): 46 to 67 s each on one H100."]}